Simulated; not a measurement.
{"formula": "Au2In2SeS3", "space_group": "C2", "property": "band gap under pressure", "method": {"name": "r²SCAN+rVV10, from cells of slightly less and more volume with the shape and atoms relaxed, at 0 K", "program": "dft", "known_error": "In our tests of r²SCAN on nine mostly stiff crystals without moments, the gap's dE/d ln V was on average 1.0 eV from the measured one and its dE/dP 7 meV per GPa, though a soft crystal's error per GPa can be many times that."}, "notes": ["The slopes leave out spin–orbit coupling, which can change them.", "The remaining notes are on the crystal's structure and ground state.", "The gap in r²SCAN+rVV10 is typically 20 to 30% too narrow, by our tests."], "caution": "Some of these results are doubtful; see the notes after them.", "values": {"gap_slope_with_pressure_meV_per_GPa": null, "gap_slope_with_log_volume_eV": null, "least_direct_gap_slope_with_log_volume_eV": 2.84, "hydrostatic_bulk_modulus_GPa": 44.3}, "structure": {"cell": {"a": 12.484, "b": 5.946, "c": 5.849, "beta": 114.72}, "sites": [["Au", "4c", 0.1312, 0, 0.9059], ["In", "4c", 0.1256, 0.3712, 0.3599], ["Se", "2a", 0, 0.6356, 0], ["S", "2b", 0, 0.1223, 0.5], ["S", "4c", 0.2278, 0.6382, 0.7169]], "relaxed_in": "r²SCAN+rVV10", "starting_structure": "a calculated one from the Open Quantum Materials Database"}, "ground_state": {"method": "r²SCAN+rVV10", "program": "dft", "energy_above_hull_meV_per_atom": 128, "band_gap_eV": 1.16, "band_gap_with_spin_orbit_eV": 1.09, "magnetic_order": "none"}, "notes_on_the_results": {"notes": ["With 2% less and more volume (steps of 0.02 in ln V), and the shape and atoms relaxed, the pressure changes by +0.97 and −0.80 GPa, which is a bulk modulus of 44.3 GPa. Each 1% of volume changes a by 0.33%, b by 0.38% and c by 0.49%, and the angles too.", "The r²SCAN+rVV10 gap changes by −37 meV when squeezed and by +50 meV when stretched. Those make no single slope. The squeezed side alone gives a dE/d ln V of 1.86 eV and the stretched side 2.48, and neither counts as a result.", "The least direct gap changes by −53 meV when squeezed and by +61 meV when stretched, so its dE/d ln V is 2.84 eV and its dE/dP is −64.2 meV per GPa.", "A small strain leads to a lower energy, so the structure may be unstable, and these results are for it with its symmetry kept.", "The remaining notes are on the crystal's structure and ground state.", "The crystal's relaxation moved far from the starting structure.", "Started from a learned potential's guess instead, DFT relaxes the crystal into another form, with space group C2 and 24.43 Å³ per atom, which is 34 meV per atom lower, and which the energy above the hull doesn't count."]}, "run_times": {"this_property": ["r²SCAN+rVV10 relaxation in a fixed cell, 7 runs (8 atoms, 200 k-points): from 16 s (6 steps) to 53 s (5 steps) on 16 vCPUs, summing to 3.6 min.", "r²SCAN+rVV10 single point with band energies, 3 runs (8 atoms, 48 k-points): from 25 s to 28 s (both of those: bands at 66 k-points) on 4 vCPUs (Intel Xeon), summing to 78 s.", "Together these used 63 vCPU-minutes."]}}